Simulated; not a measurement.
{"formula": "MnNi2Zn", "space_group": "Fm-3m", "property": "magnetic ground state among collinear orders", "method": {"name": "r²SCAN", "program": "dft", "known_error": "On metals of V to Ni other than oxides and halides in our tests, it told rightly whether a magnet has a net moment or is an antiferromagnet in 82 of 96, made strong magnets' net moments 14% too large on average, and gave moments to 13 of 22 that have no magnetic order. Its competing phases and elements may have used one too. Put on one zero, their energies agreed within 0.13 meV per atom in nine of ten, but about one magnetic run in fifty ended in another state."}, "notes": ["The moments are spins alone, and a site's is that within a sphere whose radius is about 0.4 of its atom's shortest bond.", "The polarisation is averaged over about 0.1 eV.", "Moments that are too large can reverse the polarisation's sign, as they do in iron.", "In our tests r²SCAN made most magnetic metals' net moments too large, a few by over half. A weak moment can be several times too large, and even a large one may not be real."], "caution": "Some of these results are doubtful; see the notes after them.", "structure": {"cell": {"a": 5.751}, "sites": [["Mn", "4a", 0, 0, 0], ["Ni", "8c", 0.25, 0.25, 0.25], ["Zn", "4b", 0.5, 0.5, 0.5]], "relaxed_in": "r²SCAN", "starting_structure": "a calculated one from the Materials Project"}, "values": {"magnetic_order": "ferromagnetic", "kind_of_order_is_decided_in_this_method": true, "net_moment_μB_per_formula_unit": 4.99, "magnetisation_T": 1.22, "site_moments_μB": {"Mn": 3.63, "Ni": 0.74, "Zn": -0.05}, "spin_polarisation_at_fermi_level_percent": 26, "list_of_orders": [{"order": "parallel spins", "energy_meV_per_magnetic_atom": 0}, {"order": "spins opposed in 1/4 of the Mn–Mn pairs at 4.07 Å and half at 5.75 Å", "energy_meV_per_magnetic_atom": 50}, {"order": "spins opposed in half of the Mn–Mn pairs at 4.07 Å and all at 5.75 Å", "energy_meV_per_magnetic_atom": 80}, {"order": "spins opposed in 2/3 of the Mn–Mn pairs at 4.07 Å and none at 5.75 Å", "energy_meV_per_magnetic_atom": 85}]}, "ground_state": {"method": "r²SCAN", "program": "dft", "energy_above_hull_meV_per_atom": 0}, "notes_on_the_results": {"notes": ["By their coarse meshes of k-points, the list's energies can be several meV off.", "This is the lowest state found from six collinear starts. The list's distances and energies, per Mn or Ni atom, are from rougher runs with fewer k-points, on the structure relaxed from parallel spins. With the two compared states relaxed and with the full k-points, the best other state of this shape (spins opposed in half of the pairs at 4.07 Å and all at 5.75 Å) lies 81 meV per Mn or Ni atom higher. One opposed order ends in a cell of another shape, which differs from this one by a strain of up to 15%, and lies 36 meV per Mn or Ni atom above this state. That isn't a coupling of the spins. An order that turns over less often, as with two layers up and two down, or unevenly, as with one spin in four, lies closer to parallel spins, at +50 meV per Mn or Ni atom in the rougher runs, but isn't counted as the best other state. The list leaves out further states, from +98 up."]}}